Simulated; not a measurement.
{"reaction": "[Zn(H₂O)₆]²⁺ + C₂H₈N₂ ⇌ [Zn(C₂H₈N₂)(H₂O)₄]²⁺ + 2 H₂O", "what": "Binding of C₂H₈N₂, to give Zn(II) with 1 × ethylenediamine, at a net charge of +2", "ligand": {"name": "ethylenediamine", "as_a_neutral_molecule": "C₂H₈N₂", "SMILES_without_its_movable_protons,_and_with_its_donors_numbered": "[NH2:1]CC[NH2:2]"}, "about": "An equilibrium in water at 25 °C and infinite dilution, of the sort that decides what wet etches, cleans and polishes dissolve and keep in solution. A complex here has one central atom, and is given in its lowest form found, with whatever number of bound waters that has. Ions and ligands are crossed to fill series, so many of these species would really precipitate, polymerise or react further, or form too slowly to be seen, and none of that is considered.", "series": ["Binding of C₂H₈N₂, to give M(II) with 1 × ethylenediamine, at a net charge of +2", "Binding of L, with a charge of 0, to give Zn(II) with 1 × L, at a net charge of +2", "Binding of C₂H₈N₂, to give Zn(II) with n × ethylenediamine, at a net charge of +2"], "method": {"solvent": "There are two models of the water, both inside a continuum. The fuller one gives each solute 12 explicit outer waters, beyond any that are bound to its centre. The other has no outer waters. The continuum has no hydrogen bonds, and hydrates small or highly charged ions too weakly, so without outer waters a reaction that neutralises charge is often too favourable by many powers of ten.", "structures": "The learned potential OrbMol-v2, with a cheap continuum and corrections from DFT, searched the number of bound waters, the donors, the protons' places, the shape and the conformation. The lowest forms were then relaxed in B3LYP-D4 by PySCF, in C-PCM water with SMD's radii, with def2-SVP on H to F, def2-TZVP on heavier atoms (less the main groups' f functions), and diffuse functions on N, chalcogens and halogens. They were ranked by their free energy in ωB97M-V, the main method, less 8 kJ/mol for each bound water, which is our estimate of its gain from outer waters. The lowest was given outer waters, as were any close second and any likely form with one or two more bound waters, which may last only among outer ones. The lowest of those was then taken, by that method and the potential's vibrations, or by DFT's own where those were in doubt. It's used in every method. The model with no outer waters uses the form from which that cluster was begun, which needn't be its own lowest. Except under its clusters, a species is described below as it is with no outer waters.", "outer_waters": "The learned potential searched about 250 arrangements of the outer waters on that form, and B3LYP-D4 relaxed the whole of the likeliest cluster in which the solute keeps its protons and ligands. Its vibrations are from one-sided differences of DFT's forces, less the potential's estimate of their anharmonic error. A solute X has the chemical potential of X(H₂O)₁₂, less that of (H₂O)₁₂ at a twelfth of the liquid's concentration. One minimum so stands for the liquid's many arrangements. Bound waters may come off as it relaxes, which leaves more than 12 outer ones, and those further ones are subtracted at water's own chemical potential. The solute's conformation isn't searched again among the waters, so it may keep an inner hydrogen bond that they would really open. A free ligand, or an ion with only water's ligands, usually has the mean of two or three independent searches. Any CCSD(T) value with outer waters is ωB97M-V's, plus what CCSD(T) changes in the reaction without them, in which each proton is for this counted as H₃O⁺ less H₂O. There is none if a species has another form among the waters.", "free_energies": "All methods share the terms for nuclear motion: a rigid rotor with B3LYP-D4's unscaled harmonic vibrations, from differences of its forces, with Grimme's free-rotor entropy for modes under about 100 cm⁻¹. Small imaginary wavenumbers, which waters' nearly free turns often give, count as real. The terms include the spin's multiplicity and the symmetry number, which for a complex and its clusters is that of its donors on the nearest ideal polyhedron, halved if it's chiral and its ligand isn't. A linear complex has the whole molecule's, if that is larger. Other forms, conformers and orbital degeneracy aren't counted. Solutes are at 1 mol/L, and water is the pure liquid.", "energies": "Final energies are single points by PySCF, in the def2-TZVPD basis with density fitting, in SMD's continuum of water at 25 °C, with SMD18's radii for Br and I and at least 2 Å for each metal. Elements past Kr have def2's scalar-relativistic core potentials, and there is no other relativity, no spin–orbit coupling and no counterpoise correction. The second continuum is C-PCM, with 1.2 times the van der Waals radii (1.32 Å for H, and at least 2.4 Å for metals) and no surface tensions. The values in a vacuum are on the same structures. There most ions with two or more negative charges don't bind their last electrons, which only the basis holds in. CCSD(T) is a composite estimate of its basis limit in a vacuum, with ωB97M-V's solvation energy added: Hartree–Fock in quadruple zeta, MP2's correlation extrapolated from triple and quadruple zeta (both by PySCF), and Psi4's DLPNO-CCSD(T) less its local MP2 in triple zeta, with its normal cut-offs, but for a tight one on pairs and looser ones on triples. The bases are jun-cc-pV(n+d)Z for H, B to F and Al to Cl, cc-pwCVnZ for the d block, and aug-cc-pwCVnZ less its highest diffuse shell for the heavier p block, with core potentials from Cu on. The d block's outer cores and the heavier p block's d shells are correlated, and other cores are frozen. On 14 small reactions of ours, the local approximation was 0.014 eV (0.6% of their mean size) from canonical CCSD(T) on average, and at most 0.04 eV (3%), and bound every complex a little too weakly.", "water": "With outer waters, a water molecule's chemical potential is the step from (H₂O)₁₂ to (H₂O)₁₃, by the means of about 16 searches of each. Without them, it's that of one molecule in the continuum, at 55.34 mol/L.", "properties": "Charges, spins and Wiberg's bond orders are of ωB97M-V's orbitals in SMD, in intrinsic atomic orbitals that are built on the free atoms' Hartree–Fock orbitals. The frontier levels are that calculation's too, where the lowest empty one is often a diffuse state, and the dipole is about the centre of mass.", "tests": "Of 464 species that were searched again with twice the starts, 13 came out over 14 kJ/mol lower with outer waters, which is 2.5 powers of ten in a constant, and 13 as much higher. The largest fall was 25 kJ/mol. Of 925 searches of outer waters on ions that had several, 1 ended over 25 kJ/mol above their middle one, or the lower of two. Such a stray is left out, but wouldn't be noticed in a complex with a ligand, which nearly always has only one. In 189 reactions with no outer waters, ωB97M-V/def2-QZVPPD was 2.9 kJ/mol from the main method on average (4.2% of their free energies' mean size). In 189 reactions with no outer waters, ωB97M-V by Psi4 was 0.9 kJ/mol from the main method on average (1.3% of their free energies' mean size).", "runs": "The runs below include those on rival forms, whose warnings needn't apply to the forms that are used."}, "doubts": ["Some of these results are doubtful; see the notes after them."], "results": [{"model": "with 12 outer waters", "equation": "[Zn(H₂O)₆]²⁺ + C₂H₈N₂ ⇌ [Zn(C₂H₈N₂)(H₂O)₄]²⁺ + 2 H₂O", "known_error": "Against 553 binding constants that were measured, or follow from measured constants, ωB97M-V's values with 12 outer waters were 2.5 powers of ten off on average (50% of their mean size), with a mean error of +1.8. The other methods' average misses were: PBE0-D3(BJ) 3.3, r²SCAN-D4 2.9, CCSD(T) 2.5 (on 131). Between like-charged cases that differ only in the ion or the ligand, the 2741 changes were off by 67% of their measured mean size, and 92% of the 1754 of a power of ten or more had the right sign. Within one oxidation state, the 2708 changes were off by 67% of their measured mean size, and 92% of the 1736 of a power of ten or more had the right sign. The check of ωB97M-V, whose marks were 2 powers of ten, 50% and 85%, was missed. For the 172 with a ligand that we class, like this one, as binding by two donors, the mean error was +2.3, with a standard deviation of 1.8. For the 78 with this case's charges, the mean error was +2.4, with a standard deviation of 1.8. For the 45 with this ion, the mean error was +2.7, with a standard deviation of 2.1. For the 21 with this ligand, the mean error was +2.8, with a standard deviation of 1.6.", "scatter": "Independent searches of one solute's outer waters scatter by about 6 kJ/mol, which here is a standard deviation of about 1.3 in the value.", "log₁₀ K of binding": {"ωB97M-V": 10.7, "PBE0-D3(BJ)": 11.4, "r²SCAN-D4": 9.8, "CCSD(T)": 11.3}, "agreement": "The 4 methods agree in sign, and span 1.6, or 15% of ωB97M-V's value. They share the structures and the model of the water, whose errors aren't in that spread."}, {"model": "with no outer waters", "equation": "[Zn(H₂O)₆]²⁺ + C₂H₈N₂ ⇌ [Zn(C₂H₈N₂)(H₂O)₄]²⁺ + 2 H₂O", "known_error": "Against 553 binding constants that were measured, or follow from measured constants, ωB97M-V's values with no outer waters were 9.3 powers of ten off on average (185% of their mean size), with a mean error of +9.3. The other methods' average misses were: PBE0-D3(BJ) 10.0, r²SCAN-D4 10.1, LC-ωPBE-D3(BJ) 10.4, CCSD(T) 9.1 (on 188). Between like-charged cases that differ only in the ion or the ligand, the 2741 changes were off by 121% of their measured mean size, and 93% of the 1754 of a power of ten or more had the right sign. Within one oxidation state, the 2708 changes were off by 120% of their measured mean size, and 93% of the 1736 of a power of ten or more had the right sign. The check of ωB97M-V, whose marks were 2 powers of ten, 50% and 85%, was missed. For the 172 with a ligand that we class, like this one, as binding by two donors, the mean error was +9.8, with a standard deviation of 4.6. For the 78 with this case's charges, the mean error was +4.3, with a standard deviation of 3.5. For the 45 with this ion, the mean error was +8.0, with a standard deviation of 5.3. For the 21 with this ligand, the mean error was +5.5, with a standard deviation of 1.2.", "log₁₀ K of binding": {"ωB97M-V": 11.3, "PBE0-D3(BJ)": 12.4, "r²SCAN-D4": 11.1, "LC-ωPBE-D3(BJ)": 13.6, "CCSD(T)": 11.9}, "agreement": "The 5 methods agree in sign, and span 2.5, or 22% of ωB97M-V's value. They share the structures and the model of the water, whose errors aren't in that spread.", "in_another_continuum": {"ωB97M-V in C-PCM": 13.8}}], "free_energy's_parts_kJ_per_mol": {"ωB97M-V energy in a vacuum": -106.6, "ωB97M-V SMD solvation": 45.7, "B3LYP-D4 nuclear motion, with spin and symmetry": -3.7, "total with no outer waters": -64.6, "ωB97M-V change to the model with outer waters": 3.5, "total with 12 outer waters": -61.1}, "species": [{"species": "[Zn(H₂O)₆]²⁺", "spin": "singlet", "coordination_number": 6, "shape": "octahedral", "bonds_to_the_centre": [{"donor": "H₂O", "B3LYP-D4_lengths_Å": [2.12, 2.12, 2.121, 2.125, 2.128, 2.128], "ωB97M-V_bond_orders": [0.11, 0.11, 0.11, 0.11, 0.11, 0.11]}], "ωB97M-V_charges_e": {"Zn": 1.58, "H₂O, on average": 0.07}, "most_positive_proton": {"on": "O", "ωB97M-V_charge_e": 0.436, "B3LYP-D4_bond_length_Å": 0.971}, "ωB97M-V_levels_eV": {"highest filled": -12.048, "lowest empty": 0.319}, "ωB97M-V_dipole_D": 6.14, "ωB97M-V_SMD_solvation_energy_kJ_per_mol": -912.2, "CCSD_T1_diagnostic": 0.0096, "B3LYP-D4_zero_point_energy_kJ_per_mol": 382.4, "B3LYP-D4_symmetric_stretch_of_the_bonds_to_the_centre_cm⁻¹": 347, "symmetry_number": 24, "searched": {"relaxations by the learned potential": 264, "constitutions ranked by DFT": 9, "forms that DFT began to relax": 6}, "other_forms": [{"form": "[Zn(H₂O)₅]²⁺", "spin": "singlet", "shape": "trigonal bipyramidal", "donors": {"H₂O": 5}, "free_energy_above_it_with_no_outer_waters_kJ_per_mol": {"ωB97M-V": 15.4, "PBE0-D3(BJ)": 12.4, "r²SCAN-D4": 18.5, "LC-ωPBE-D3(BJ)": 10.0}}], "its_clusters_with_outer_waters": [{"hydrogen_bonds_given_to_the_outer_waters": 12, "hydrogen_bonds_taken_from_them": 5, "ωB97M-V_charge_on_them_e": 0.56, "B3LYP-D4_bonds_to_the_centre_Å": {"H₂O": [2.102, 2.126, 2.15, 2.161, 2.169, 2.171]}, "ωB97M-V_chemical_potential_less_that_with_no_outer_waters_kJ_per_mol": -14.2}, {"hydrogen_bonds_given_to_the_outer_waters": 12, "hydrogen_bonds_taken_from_them": 5, "ωB97M-V_charge_on_them_e": 0.54, "B3LYP-D4_bonds_to_the_centre_Å": {"H₂O": [2.125, 2.137, 2.139, 2.141, 2.162, 2.184]}, "ωB97M-V_chemical_potential_less_that_with_no_outer_waters_kJ_per_mol": -15.3}, {"hydrogen_bonds_given_to_the_outer_waters": 11, "hydrogen_bonds_taken_from_them": 4, "ωB97M-V_charge_on_them_e": 0.56, "B3LYP-D4_bonds_to_the_centre_Å": {"H₂O": [2.119, 2.123, 2.126, 2.138, 2.162, 2.198]}, "ωB97M-V_chemical_potential_less_that_with_no_outer_waters_kJ_per_mol": -17.9}]}, {"species": "C₂H₈N₂", "spin": "singlet", "most_positive_proton": {"on": "N", "ωB97M-V_charge_e": 0.289, "B3LYP-D4_bond_length_Å": 1.022}, "ωB97M-V_most_negative_donor's_charge_e": -0.72, "ωB97M-V_levels_eV": {"highest filled": -8.885, "lowest empty": 1.43}, "ωB97M-V_dipole_D": 0.48, "ωB97M-V_SMD_solvation_energy_kJ_per_mol": -39.3, "CCSD_T1_diagnostic": 0.0093, "B3LYP-D4_zero_point_energy_kJ_per_mol": 288.7, "symmetry_number": 2, "searched": {"relaxations by the learned potential": 132, "constitutions ranked by DFT": 1, "forms that DFT began to relax": 5}, "its_clusters_with_outer_waters": [{"hydrogen_bonds_given_to_the_outer_waters": 0, "hydrogen_bonds_taken_from_them": 2, "ωB97M-V_charge_on_them_e": -0.24, "ωB97M-V_chemical_potential_less_that_with_no_outer_waters_kJ_per_mol": 13.5}, {"hydrogen_bonds_given_to_the_outer_waters": 1, "hydrogen_bonds_taken_from_them": 2, "ωB97M-V_charge_on_them_e": -0.2, "ωB97M-V_chemical_potential_less_that_with_no_outer_waters_kJ_per_mol": 15.6}, {"hydrogen_bonds_given_to_the_outer_waters": 1, "hydrogen_bonds_taken_from_them": 2, "ωB97M-V_charge_on_them_e": -0.24, "ωB97M-V_chemical_potential_less_that_with_no_outer_waters_kJ_per_mol": 13.2}]}, {"species": "[Zn(C₂H₈N₂)(H₂O)₄]²⁺", "spin": "singlet", "coordination_number": 6, "shape": "octahedral", "opposite_each_other": ["H₂O and H₂O", "H₂O and amine N of C₂H₈N₂", "H₂O and amine N of C₂H₈N₂"], "bonds_to_the_centre": [{"donor": "amine N of C₂H₈N₂", "B3LYP-D4_lengths_Å": [2.125, 2.126], "ωB97M-V_bond_orders": [0.16, 0.15]}, {"donor": "H₂O", "B3LYP-D4_lengths_Å": [2.161, 2.172, 2.192, 2.194], "ωB97M-V_bond_orders": [0.1, 0.1, 0.09, 0.09]}], "ωB97M-V_charges_e": {"Zn": 1.54, "C₂H₈N₂": 0.21, "H₂O, on average": 0.06}, "most_positive_proton": {"on": "O", "ωB97M-V_charge_e": 0.433, "B3LYP-D4_bond_length_Å": 0.971}, "ωB97M-V_levels_eV": {"highest filled": -10.346, "lowest empty": 0.427}, "ωB97M-V_dipole_D": 5.54, "ωB97M-V_SMD_solvation_energy_kJ_per_mol": -844.1, "CCSD_T1_diagnostic": 0.0096, "B3LYP-D4_zero_point_energy_kJ_per_mol": 555.5, "symmetry_number": 2, "searched": {"relaxations by the learned potential": 528, "constitutions ranked by DFT": 37, "forms that DFT began to relax": 13}, "other_forms": [{"form": "[Zn(C₂H₈N₂)(H₂O)₃]²⁺", "spin": "singlet", "shape": "trigonal bipyramidal", "donors": {"amine N of C₂H₈N₂": 2, "H₂O": 3}, "free_energy_above_it_with_no_outer_waters_kJ_per_mol": {"ωB97M-V": 3.8, "PBE0-D3(BJ)": 0.2, "r²SCAN-D4": 5.7, "LC-ωPBE-D3(BJ)": -2.0}}, {"form": "[Zn(C₂H₈N₂)(H₂O)₂]²⁺", "spin": "singlet", "shape": "tetrahedral", "donors": {"amine N of C₂H₈N₂": 2, "H₂O": 2}, "free_energy_above_it_with_no_outer_waters_kJ_per_mol": {"ωB97M-V": 14.3, "PBE0-D3(BJ)": 8.2, "r²SCAN-D4": 19.8, "LC-ωPBE-D3(BJ)": 2.7}}], "B3LYP-D4_harmonic_wavenumbers_cm⁻¹": "44 61 77 82 88 95 105 119 122 128 133 137 159 209 218 234 265 291 309 317 382 387 392 398 440 483 519 527 535 536 558 627 872 880 964 1010 1016 1072 1091 1124 1270 1302 1336 1385 1416 1457 1464 1574 1579 1580 1583 1585 1586 3056 3059 3108 3120 3483 3487 3558 3559 3750 3751 3752 3755 3828 3828 3828 3833", "B3LYP-D4_atoms_Å": "Zn 0.000 0.000 0.000; N -1.946 -0.682 -0.515; C -2.863 -0.190 0.537; C -2.475 1.232 0.931; N -1.055 1.267 1.342; H -2.214 -0.301 -1.427; H -2.004 -1.699 -0.601; H -2.766 -0.857 1.407; H -3.913 -0.214 0.207; H -3.142 1.593 1.729; H -2.592 1.903 0.065; H -0.955 0.923 2.301; H -0.702 2.226 1.341; O 1.934 0.769 0.582; O 0.040 1.538 -1.561; O 1.092 -1.248 -1.403; O 0.307 -1.592 1.478; H 2.680 0.197 0.340; H 2.040 0.942 1.531; H -0.428 1.312 -2.381; H 0.935 1.792 -1.840; H 0.944 -2.200 -1.282; H 0.871 -1.072 -2.332; H 1.229 -1.887 1.556; H -0.206 -2.402 1.321", "forms_compared_with_outer_waters": {"about": "Each is from its own search, and as DFT left it. Their free energies are by ωB97M-V and the learned potential's vibrations, and are unsure by about 10 kJ/mol. ", "forms": [{"form": "[Zn(C₂H₈N₂)(H₂O)₄]²⁺", "spin": "singlet", "shape": "octahedral", "donors": {"amine N of C₂H₈N₂": 2, "H₂O": 4}, "free_energy_kJ_per_mol": 0}, {"form": "[Zn(C₂H₈N₂)(H₂O)₃]²⁺", "spin": "singlet", "shape": "trigonal bipyramidal", "donors": {"amine N of C₂H₈N₂": 2, "H₂O": 3}, "free_energy_kJ_per_mol": 17}]}, "its_clusters_with_outer_waters": [{"hydrogen_bonds_given_to_the_outer_waters": 9, "hydrogen_bonds_taken_from_them": 3, "ωB97M-V_charge_on_them_e": 0.43, "B3LYP-D4_bonds_to_the_centre_Å": {"amine N of C₂H₈N₂": [2.142, 2.145], "H₂O": [2.142, 2.167, 2.172, 2.24]}, "ωB97M-V_chemical_potential_less_that_with_no_outer_waters_kJ_per_mol": -16.3}], "the_first_cluster's_B3LYP-D4_atoms_Å": "Zn 0.000 0.000 0.000; N -2.118 -0.067 -0.318; C -2.761 0.294 0.960; C -1.977 1.417 1.636; N -0.564 1.018 1.801; H -2.375 0.595 -1.055; H -2.414 -0.991 -0.637; H -2.761 -0.598 1.605; H -3.808 0.607 0.822; H -2.447 1.670 2.600; H -2.002 2.318 1.005; H -0.466 0.384 2.596; H 0.013 1.833 2.011; O 2.126 0.222 0.139; O 0.136 1.959 -1.078; O 0.325 -1.079 -1.851; O -0.033 -1.870 1.104; H 2.651 -0.574 0.401; H 2.384 0.943 0.770; H -0.636 2.073 -1.689; H 0.933 1.902 -1.657; H -0.430 -1.715 -1.942; H 1.129 -1.650 -1.799; H 0.624 -1.911 1.838; H 0.064 -2.712 0.604; O 0.224 -4.162 -0.436; H 0.373 -5.042 -0.059; H 1.070 -3.890 -0.865; O -1.947 1.935 -2.807; H -2.168 2.734 -3.307; H -1.436 1.358 -3.435; O 2.385 -2.856 -1.459; H 2.888 -2.615 -0.645; H 3.039 -3.150 -2.110; O 1.875 -1.861 3.077; H 1.931 -0.945 3.464; H 1.829 -2.473 3.826; O 0.759 3.853 0.796; H 0.484 3.259 0.054; H 1.046 4.677 0.377; O 3.478 -2.021 0.910; H 3.003 -2.080 1.778; H 4.420 -1.931 1.114; O 2.565 1.451 -2.288; H 2.585 0.875 -1.491; H 2.420 0.850 -3.035; O -1.725 -2.867 -1.853; H -1.960 -3.281 -2.696; H -1.161 -3.525 -1.385; O 2.664 2.250 1.844; H 3.546 2.649 1.822; H 2.035 2.939 1.499; O -0.372 0.239 -4.220; H 0.382 0.721 -4.629; H -0.001 -0.211 -3.429; O 1.963 0.679 3.995; H 2.238 1.290 3.269; H 2.600 0.828 4.709; O 1.675 1.660 -5.475; H 2.411 1.110 -5.789; H 2.095 2.317 -4.897"}], "notes_on_the_results": {"doubts": ["C₂H₈N₂: In a cluster with outer waters: It has an imaginary wavenumber of 102i cm⁻¹, which was counted as real, so it may not be a minimum."]}, "run_times": ["a search by a learned potential (OrbMol-v2, with a cheap continuum), with single points by B3LYP-D4 in C-PCM water in PySCF, 4 runs (3 to 28 atoms): 18 to 413 s each on 8 vCPUs (AMD EPYC).", "relaxation of the likeliest forms by B3LYP-D4 in C-PCM water, in PySCF, 4 runs (19 to 28 atoms): 79 to 767 s each on 8 vCPUs (AMD EPYC, Intel Xeon).", "a search by a learned potential (OrbMol-v2, with a cheap continuum), with single points and forces by B3LYP-D4 in C-PCM water in PySCF, 3 runs (19 to 28 atoms): 164 to 491 s each on 8 vCPUs (AMD EPYC).", "relaxation of the likeliest forms by B3LYP-D4 in C-PCM water, in PySCF, 2 runs (3 to 12 atoms): 17 to 76 s each on 4 vCPUs (AMD EPYC).", "vibrations by B3LYP-D4 in C-PCM water, in PySCF, 2 runs (3 to 12 atoms): 5 to 132 s each on 4 vCPUs (AMD EPYC).", "def2-TZVPD single points in PySCF, in four functionals in SMD water, and in ωB97M-V also in C-PCM and a vacuum, 16 runs (3 to 28 atoms): 11 to 1,087 s each on 4 vCPUs (AMD EPYC).", "vibrations by B3LYP-D4 in C-PCM water, in PySCF, 5 runs (16 to 25 atoms): 155 to 680 s each on 16 vCPUs (AMD EPYC).", "a search of outer waters by a learned potential (OrbMol-v2, with a cheap continuum), 8 runs (48 to 61 atoms): 456 to 1,452 s each on 32 vCPUs (AMD EPYC, Intel Xeon).", "relaxation with outer waters by B3LYP-D4 in C-PCM water, in PySCF, 8 runs (48 to 61 atoms): 706 to 1,034 s each on 16 vCPUs (AMD EPYC, Intel Xeon).", "vibrations with outer waters by B3LYP-D4 in C-PCM water, in PySCF, 12 runs (48 to 61 atoms): 1,394 to 2,474 s each on 32 vCPUs (AMD EPYC, Intel Xeon).", "def2-TZVPD single points in PySCF, in three functionals in SMD water, 6 runs (48 to 55 atoms): 549 to 1,275 s each on 16 vCPUs (AMD EPYC, Intel Xeon).", "def2-TZVPD single points in PySCF, in three functionals in SMD water, 2 runs (58 to 61 atoms): 649 to 877 s each on 32 vCPUs (AMD EPYC, Intel Xeon)."]}